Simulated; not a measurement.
{"material": "amorphous SiO₂/largely crystalline HfO₂ with an oxide layer of 75% Be and 25% Ga", "family": "dipole layers between amorphous silica and largely crystalline hafnia", "design": {"dopant": "Ga", "codopant": "Be", "share": 75}, "added_cations_1e14_per_cm2": {"Be": 5.44, "Ga": 1.81}, "method": "Learned potentials made this structure. NEP89 quenched the two films, and PET-MAD relaxed them, and then, with every mass set to 25 u, melted the middle of the stack at 5000 K, held it at 3200 K for 4.5 ps, cooled it to 1400 K in 9 ps and then to 100 K, and relaxed it. r²SCAN at 500 eV (PAW, Γ point, dipole correction) then relaxed it for up to 12 steps, towards 0.12 eV/Å. Atoms tagged 0 stayed where the potentials put them, and those tagged 2 moved as one body. The undoped stacks' and crystalline oxides' values were calculated beforehand in the DFT code, with the same PAW files. A threshold shift is the vacuum step of a blank, which is the same stack with a layer of HfO₂, less this stack's.", "check_against_measurements": "This method missed its check: for six elements, differences between mean shifts were 0.32 V off, where 0.25 was allowed and predicting no change gives 0.44. That supports a large change's direction, and not its size. The other quantities are unchecked. No measured shift was compared for Be. No measured shift was compared for Ga.", "limits": "There is no silicon channel, gate metal or fixed charge, and the layer was put at the interface by hand. The potentials have no explicit long-range electrostatics. PET-MAD's energies favour large dipoles more than r²SCAN's do, so it probably exaggerates differences between layers. The slab's free faces can set its gap. The melt's height is fixed by an assumed volume for each oxide, which the added thickness mostly repeats.", "note": "This is one small glass. Its step scatters from glass to glass by 0.6 to 1.2 V, depending on the layer, so only the mean of many is a prediction. A state's shares are as the DFT code divides it among the atoms, and another division would give other shares.", "zero_of_the_shifts": "The blank only adds HfO₂ to HfO₂, which should shift nothing, yet its vacuum step lies 0.26 ± 0.05 V from that of the stack with no layer, for an unknown cause. So the zero of these shifts is unsure by about that much, and those from the blank were mostly more negative than the measured ones.", "threshold_shift_of_all_cells_V": {"mean": 0.144, "standard_error": 0.078, "cells": 127, "mean_from_the_stack_with_no_layer": 0.412}, "r2SCAN": {"vacuum_step_hafnia_less_silica_eV": -2.778, "slab_gap_eV": 3.528, "highest_filled_state_shares": {"Si": 0.02, "O": 0.95, "Hf": 0.02, "Be": 0.01, "Ga": 0.0}, "lowest_empty_state_shares": {"Si": 0.0, "O": 0.39, "Hf": 0.61, "Be": 0.0, "Ga": 0.0}, "threshold_shift_V": 1.162, "largest_force_left_eV_per_angstrom": 0.069, "dopants": {"Be": {"effective_coordination_number": 3.46, "oxygen_bond_angstrom": 1.624, "share_of_its_oxygens_on_Si": 0.39, "share_of_its_oxygens_on_Hf": 0.83}, "Ga": {"effective_coordination_number": 4.28, "oxygen_bond_angstrom": 1.892, "share_of_its_oxygens_on_Si": 0.22, "share_of_its_oxygens_on_Hf": 0.78}}, "Si_O_Si_bridges": 41, "oxygens_on_one_Si": 14, "O_O_bonds": 0}, "structure_from_the_learned_potentials": {"cell_angstrom": [10.5, 10.5, 28.0], "elements": "Si O Si O O O O O O Si O O O O Si Si O Si O Si O O O O Si O Si Si O O Si O O Si Si Si O O O Si O Si O O O Si Si Si Si O O O O O O O O O O O Si Si O O Si O O Si O O O O Hf O O O O O O O O O O O Hf Hf Hf O Hf O O O O O Hf Hf O O Hf O Hf O O O Hf O O O O Hf Hf O O Hf O O O O Hf Hf O O Hf Hf O O Hf O O Hf O O O Hf Hf O O O Hf O Hf O Hf O Be O O O Be Ga Be Be O O Be O O Ga O Be O", "tags": "11101010110010101110000110000110000010011010110111100110111000100001110011112122211211121222111221212222121122212221211121121112211112211221222211111111111111111", "positions_angstrom": [[6.526, 2.772, 14.398], [10.416, 1.022, 10.341], [2.172, 8.315, 13.33], [9.895, 1.526, 6.3], [6.601, 3.452, 12.861], [2.95, 8.216, 5.578], [4.984, 3.127, 14.782], [3.954, 6.67, 9.002], [8.892, 2.413, 12.006], [9.824, 1.087, 11.85], [7.539, 0.433, 5.531], [5.524, 9.154, 5.503], [1.514, 8.337, 14.852], [8.316, 4.594, 7.943], [7.638, 9.557, 11.578], [4.426, 3.384, 8.826], [2.584, 1.758, 14.453], [7.175, 4.805, 9.076], [2.133, 2.388, 10.624], [0.412, 2.685, 6.843], [1.203, 8.597, 7.489], [1.874, 0.763, 8.467], [1.94, 2.366, 6.426], [6.977, 6.38, 9.377], [6.37, 7.199, 10.638], [10.326, 4.081, 6.278], [7.068, 9.426, 5.973], [8.041, 10.284, 8.572], [0.317, 2.795, 8.472], [5.412, 8.422, 10.129], [0.965, 1.619, 14.335], [9.375, 7.399, 7.523], [2.1, 6.208, 7.072], [9.219, 7.242, 5.906], [4.06, 9.236, 6.232], [2.875, 1.327, 7.277], [0.594, 1.282, 12.795], [3.12, 4.274, 8.497], [8.546, 5.795, 5.58], [7.98, 3.73, 12.016], [6.383, 9.832, 12.521], [1.636, 7.568, 6.299], [7.642, 7.924, 11.375], [5.764, 4.244, 8.472], [7.651, 4.143, 10.494], [3.504, 2.629, 11.511], [8.265, 1.59, 6.408], [4.086, 8.248, 9.24], [1.449, 7.669, 10.488], [4.602, 2.984, 10.378], [7.566, 10.235, 10.09], [0.289, 7.352, 5.373], [3.415, 0.221, 6.233], [8.674, 4.915, 12.978], [2.713, 8.625, 10.035], [9.588, 9.929, 8.237], [5.479, 6.196, 11.552], [2.793, 9.713, 13.002], [9.01, 10.219, 12.183], [7.849, 1.303, 7.987], [10.303, 8.498, 8.286], [2.657, 5.803, 8.546], [1.634, 6.178, 9.782], [7.112, 9.356, 7.605], [8.732, 4.411, 6.399], [4.313, 8.902, 7.783], [8.168, 8.371, 5.371], [1.081, 1.765, 9.515], [4.039, 1.528, 12.579], [0.056, 8.182, 9.839], [4.19, 2.051, 7.923], [7.878, 3.098, 5.907], [4.285, 10.112, 16.969], [6.09, 0.777, 16.966], [0.483, 0.355, 15.184], [9.872, 4.836, 16.871], [0.759, 4.203, 22.628], [5.958, 3.941, 17.778], [4.26, 4.203, 22.628], [0.76, 9.452, 22.628], [9.512, 1.794, 20.618], [4.294, 0.749, 18.909], [0.707, 2.996, 18.217], [7.76, 9.451, 22.627], [7.6, 9.808, 17.197], [4.217, 4.786, 17.009], [6.214, 7.142, 18.507], [4.261, 9.451, 22.628], [2.231, 6.994, 18.41], [6.011, 9.769, 20.808], [6.008, 1.796, 20.619], [9.511, 9.768, 20.807], [1.107, 5.698, 14.519], [3.78, 5.443, 15.19], [4.662, 5.557, 13.222], [2.509, 8.301, 22.199], [4.257, 7.011, 22.566], [6.262, 6.254, 16.713], [9.511, 3.052, 22.201], [0.17, 2.958, 14.754], [4.261, 5.636, 21.098], [7.762, 4.202, 22.629], [7.763, 7.01, 22.568], [4.262, 1.762, 22.575], [7.792, 4.682, 17.028], [2.51, 4.52, 20.81], [0.447, 8.018, 17.857], [3.628, 3.043, 17.667], [9.511, 4.516, 20.806], [6.011, 3.051, 22.202], [9.511, 8.3, 22.199], [7.7, 0.598, 19.002], [0.76, 7.01, 22.572], [4.262, 0.389, 21.102], [2.504, 7.047, 20.614], [4.295, 6.145, 18.746], [0.761, 1.761, 22.574], [2.428, 0.446, 16.987], [10.012, 4.798, 14.802], [1.053, 9.482, 16.438], [2.512, 1.799, 20.62], [2.955, 8.482, 17.268], [9.623, 1.588, 18.464], [2.51, 3.053, 22.203], [5.648, 8.904, 17.907], [0.532, 5.782, 19.032], [2.377, 1.792, 18.497], [6.012, 4.519, 20.81], [6.011, 7.044, 20.616], [6.152, 2.049, 18.473], [7.899, 5.811, 18.906], [0.785, 0.522, 19.06], [8.132, 2.903, 18.063], [7.762, 0.386, 21.101], [0.76, 5.638, 21.098], [9.469, 0.013, 17.161], [8.076, 8.18, 18.261], [7.76, 1.76, 22.57], [0.762, 0.389, 21.102], [3.237, 7.012, 13.463], [7.763, 5.636, 21.099], [9.514, 7.044, 20.616], [6.01, 8.301, 22.198], [2.512, 9.772, 20.811], [3.452, 0.412, 13.652], [2.205, 5.342, 17.337], [4.496, 10.284, 14.953], [8.402, 6.21, 15.243], [0.673, 4.595, 17.816], [9.54, 7.069, 18.698], [2.504, 6.182, 14.683], [6.939, 7.091, 15.378], [7.03, 1.264, 14.461], [3.49, 3.882, 12.629], [3.762, 2.662, 13.862], [7.046, 8.818, 15.467], [1.246, 7.758, 12.086], [6.238, 10.124, 14.273], [7.543, 3.681, 15.315], [7.721, 5.796, 13.891], [6.307, 6.354, 14.062]]}, "structure_after_r2SCAN": {"cell_angstrom": [10.5, 10.5, 28.0], "elements": "Si O Si O O O O O O Si O O O O Si Si O Si O Si O O O O Si O Si Si O O Si O O Si Si Si O O O Si O Si O O O Si Si Si Si O O O O O O O O O O O Si Si O O Si O O Si O O O O Hf O O O O O O O O O O O Hf Hf Hf O Hf O O O O O Hf Hf O O Hf O Hf O O O Hf O O O O Hf Hf O O Hf O O O O Hf Hf O O Hf Hf O O Hf O O Hf O O O Hf Hf O O O Hf O Hf O Hf O Be O O O Be Ga Be Be O O Be O O Ga O Be O", "tags": "11101010110010101110000110000110000010011010110111100110111000100001110011112122211211121222111221212222121122212221211121121112211112211221222211111111111111111", "positions_angstrom": [[6.439, 2.691, 14.299], [10.396, 0.985, 10.317], [2.128, 8.257, 13.249], [9.895, 1.526, 6.3], [6.487, 3.401, 12.782], [2.95, 8.216, 5.578], [4.915, 3.083, 14.81], [3.954, 6.67, 9.002], [8.737, 2.269, 11.932], [9.771, 1.018, 11.809], [7.539, 0.433, 5.531], [5.524, 9.154, 5.503], [1.496, 8.145, 14.776], [8.316, 4.594, 7.943], [7.639, 9.492, 11.547], [4.426, 3.384, 8.826], [2.522, 1.711, 14.435], [7.166, 4.816, 9.042], [2.104, 2.36, 10.624], [0.412, 2.685, 6.843], [1.203, 8.597, 7.489], [1.874, 0.763, 8.467], [1.94, 2.366, 6.426], [6.983, 6.395, 9.308], [6.356, 7.188, 10.568], [10.326, 4.081, 6.278], [7.068, 9.426, 5.973], [8.041, 10.284, 8.572], [0.317, 2.795, 8.472], [5.401, 8.428, 10.113], [0.906, 1.516, 14.314], [9.375, 7.399, 7.523], [2.1, 6.208, 7.072], [9.219, 7.242, 5.906], [4.06, 9.236, 6.232], [2.875, 1.327, 7.277], [0.516, 1.294, 12.765], [3.12, 4.274, 8.497], [8.546, 5.795, 5.58], [7.894, 3.626, 11.938], [6.35, 9.761, 12.443], [1.636, 7.568, 6.299], [7.634, 7.864, 11.34], [5.764, 4.244, 8.472], [7.599, 4.12, 10.45], [3.479, 2.581, 11.487], [8.265, 1.59, 6.408], [4.069, 8.249, 9.23], [1.422, 7.642, 10.457], [4.585, 2.959, 10.377], [7.57, 10.211, 10.088], [0.289, 7.352, 5.373], [3.415, 0.221, 6.233], [8.66, 4.769, 12.877], [2.692, 8.603, 10.035], [9.588, 9.929, 8.237], [5.452, 6.152, 11.432], [2.651, 9.701, 12.954], [9.012, 10.126, 12.174], [7.849, 1.303, 7.987], [10.303, 8.498, 8.286], [2.657, 5.803, 8.546], [1.624, 6.154, 9.773], [7.112, 9.356, 7.605], [8.732, 4.411, 6.399], [4.313, 8.902, 7.783], [8.168, 8.371, 5.371], [1.059, 1.746, 9.502], [4.004, 1.482, 12.575], [0.033, 8.167, 9.833], [4.19, 2.051, 7.923], [7.878, 3.098, 5.907], [4.245, 9.816, 16.844], [6.051, 0.502, 16.815], [0.476, 0.188, 15.098], [9.85, 4.691, 16.758], [0.728, 3.902, 22.438], [5.963, 3.706, 17.62], [4.229, 3.902, 22.438], [0.729, 9.151, 22.439], [9.481, 1.492, 20.429], [4.252, 0.42, 18.754], [0.675, 2.713, 18.024], [7.729, 9.15, 22.438], [7.553, 9.518, 17.085], [4.23, 4.449, 16.736], [6.163, 6.836, 18.326], [4.23, 9.15, 22.438], [2.231, 6.655, 18.206], [5.98, 9.468, 20.619], [5.978, 1.495, 20.429], [9.48, 9.467, 20.618], [1.119, 5.524, 14.349], [3.763, 5.43, 15.064], [4.644, 5.526, 13.093], [2.478, 8.0, 22.009], [4.226, 6.71, 22.376], [6.269, 5.997, 16.53], [9.48, 2.751, 22.011], [0.082, 2.813, 14.814], [4.23, 5.335, 20.908], [7.732, 3.901, 22.439], [7.732, 6.709, 22.379], [4.231, 1.461, 22.386], [7.79, 4.428, 16.903], [2.479, 4.22, 20.62], [0.439, 7.714, 17.706], [3.733, 2.697, 17.553], [9.48, 4.215, 20.616], [5.98, 2.75, 22.012], [9.48, 8.0, 22.01], [7.665, 0.324, 18.826], [0.73, 6.709, 22.383], [4.231, 0.088, 20.913], [2.474, 6.746, 20.425], [4.274, 5.828, 18.546], [0.73, 1.46, 22.384], [2.413, 0.187, 16.84], [10.004, 4.68, 14.666], [0.984, 9.279, 16.348], [2.481, 1.498, 20.43], [2.937, 8.206, 17.151], [9.584, 1.309, 18.28], [2.48, 2.752, 22.013], [5.636, 8.62, 17.78], [0.536, 5.473, 18.858], [2.352, 1.535, 18.317], [5.981, 4.218, 20.62], [5.98, 6.743, 20.427], [6.071, 1.794, 18.284], [7.855, 5.519, 18.764], [0.757, 0.232, 18.863], [8.1, 2.611, 17.864], [7.731, 0.085, 20.911], [0.729, 5.337, 20.909], [9.434, -0.296, 17.009], [8.055, 7.858, 18.072], [7.73, 1.459, 22.381], [0.731, 0.088, 20.912], [3.231, 6.989, 13.322], [7.732, 5.334, 20.909], [9.483, 6.743, 20.427], [5.98, 8.0, 22.009], [2.481, 9.472, 20.621], [3.393, 0.341, 13.614], [2.206, 4.968, 17.16], [4.417, 10.122, 14.842], [8.431, 6.114, 15.09], [0.674, 4.317, 17.627], [9.53, 6.746, 18.484], [2.478, 6.123, 14.528], [6.942, 6.914, 15.241], [6.886, 1.176, 14.353], [3.453, 3.826, 12.614], [3.683, 2.612, 13.821], [6.976, 8.639, 15.327], [1.178, 7.694, 12.047], [6.164, 10.008, 14.188], [7.529, 3.549, 15.157], [7.754, 5.715, 13.742], [6.326, 6.229, 13.918]]}, "run_times": ["melt and quench of 2 cells with the learned potential PET-MAD, 64 runs (161 atoms): 1,880 to 5,848 s each on 4 vCPUs (AMD EPYC, Intel Xeon).", "r²SCAN relaxation, 127 runs (161 atoms): 128 to 845 s each on 16 vCPUs (AMD EPYC, Intel Xeon).", "HSE06 single point, 4 runs (161 atoms): 317 to 617 s each on 16 vCPUs (AMD EPYC)."]}